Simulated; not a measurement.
{"formula": "TlCaFeCl5", "space_group": "C2/c", "property": "band gap", "method": {"name": "HSE06, without phonons or spin–orbit coupling, but for the values that name the coupling", "program": "dft", "known_error": "In our tests on 44 magnetic insulators of 3d metals, HSE06 missed the measured gap, mostly an edge of absorption, by 0.7 eV on average, and was usually too wide."}, "notes": ["Excitations within a partly filled d shell can absorb light far below this gap.", "That is with the moments along c, and is only an estimate, since a magnet's band edges may be other states in the two methods.", "Coordinates of k are in the reciprocal axes of the conventional cell.", "The remaining notes are on the crystal's structure and ground state.", "r²SCAN+U+rVV10 can choose the wrong magnetic order, or give one to a crystal that really has none."], "caution": "The crystal's structure or ground state is in some doubt; see the notes after the results.", "structure": {"cell": {"a": 8.68, "b": 11.884, "c": 9.567, "beta": 111.66}, "sites": [["Tl", "4e", 0, 0.3455, 0.25], ["Ca", "4a", 0, 0, 0], ["Fe", "4e", 0, 0.6799, 0.25], ["Cl", "4e", 0, 0.0904, 0.25], ["Cl", "8f", 0.1187, 0.2089, 0.6166], ["Cl", "8f", 0.1783, 0.4288, 0.9464]], "relaxed_in": "r²SCAN+U+rVV10 (U = 2.5 eV on Fe)", "starting_structure": "a calculated one from the Alexandria database"}, "values": {"band_gap_eV": 3.68, "gap_type": "indirect", "valence_top_at": "zone-boundary point k = (0, 1, 0)", "conduction_bottom_at": "zone-boundary point k = (0, 0, 0.5)", "least_direct_gap_eV": 3.74, "least_direct_gap_at": "zone-boundary point k = (0, 1, 0.5)", "band_gap_with_spin_orbit_eV": 3.67, "sizes_of_the_largest_moments_within_atomic_spheres_μB": {"Fe": 3.52}}, "ground_state": {"method": "r²SCAN+U+rVV10", "program": "dft", "energy_above_hull_meV_per_atom": 65, "band_gap_eV": 2.97, "band_gap_with_spin_orbit_eV": 2.96, "magnetic_order": "antiferromagnetic", "kind_of_order_is_decided_in_this_method": false}, "notes_on_the_results": {"notes": ["The gap with spin–orbit coupling is HSE06's, less the 0.01 eV that the coupling takes from the gap in r²SCAN+U+rVV10 on this structure.", "The remaining notes are on the crystal's structure and ground state.", "The magnetic order is undecided, since the lowest states are too close to rank with confidence.", "The gap depends on the order: in r²SCAN+U+rVV10 and on the same k-points, another state, with a net moment of 4.0 μB per formula unit, has a gap that is 0.08 eV narrower."]}, "run_times": {"this_property": ["HSE06 single point with band energies (16 atoms, 18 k-points, bands at 4 k-points, spin-polarised): 1.7 min on 16 vCPUs (Intel Xeon)."]}}